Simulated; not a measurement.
{"formula": "HfZr3Ga2", "space_group": "Fmm2", "property": "surface energy and work function", "of": {"face": "(0 0 1)", "terminations": ["Hf, with 2 Ga at 0.91 Å beneath it as cut", "2 Zr, with Zr at 1.48 Å beneath it as cut"]}, "method": {"name": "r²SCAN on a slab", "program": "dft", "known_error": "In our r²SCAN tests, work functions were 0.2 eV too low on average and up to 0.7 (37 faces of 16 crystals), and five elements' mean surface energies within 21% of measurement; compounds' are untested."}, "notes": ["The surface stress is rough: in our test on one face of a metal, it went from 0.8 to 1.9 N/m with the mesh and the thickness.", "The cut breaks 27.6 Hf–Zr (2.95 to 3.58 Å), 15.7 Zr–Ga (2.88 Å) and 7.9 Zr–Zr (3.58 Å) bonds per nm², for the two new faces together.", "The slab's two sides differ, so its energy and stress are their means, and any pair of numbers is in the order of the terminations.", "The slab is bare and stoichiometric. A learned potential (PET-OMat) chose its cut and starting positions, from which r²SCAN relaxed it, with its middle held. A reconstruction may have been missed, and no other thickness was tried.", "The values leave out spin–orbit coupling."], "structure": {"cell": {"a": 5.398, "b": 9.411, "c": 9.522}, "sites": [["Hf", "4a", 0, 0, 0], ["Zr", "4a", 0, 0, 0.3101], ["Zr", "8c", 0, 0.1529, 0.6545], ["Ga", "8b", 0.25, 0.25, 0.4047]], "relaxed_in": "r²SCAN", "starting_structure": "a calculated one from the Open Quantum Materials Database", "slab": {"atoms": 18, "thickness_A": 14.3, "surface_cell": {"a": 5.4, "b": 5.42, "gamma": 60.2}}}, "values": {"mean_surface_energy_J_per_m2": 2.04, "work_function_eV": [3.52, 3.32], "mean_tensile_surface_stress_averaged_over_directions_N_per_m": 1.0, "outer_atoms_move_out_from_slab_middle_A": [{"Hf": -0.38}, {"Zr": -0.13}]}, "ground_state": {"method": "r²SCAN", "program": "dft", "energy_above_hull_meV_per_atom": 4, "magnetic_order": "none"}, "notes_on_the_results": {"notes": ["Another cut of this face gives 2.03 J/m², as the mean of its two sides."]}, "run_times": {"this_property": ["The learned potential PET-OMat, first guess at the structure, which DFT may not use (6 atoms): 9 s on 4 vCPUs (AMD EPYC).", "The learned potential PET-OMat, screening and relaxations of candidate slabs, 3 runs (at most 112 atoms): from 30 s (1 face) to 2.1 min (12 faces) on 16 vCPUs (AMD EPYC), summing to 3.2 min.", "r²SCAN relaxation in a fixed cell, 5 runs (49 k-points, cell with vacuum): from 16 s (18 atoms, 5 steps) to 3.0 min (24 atoms, 6 steps) on 16 vCPUs, summing to 6.8 min.", "r²SCAN single point, 7 runs: from 21 s (18 atoms, 121 k-points, cell with vacuum) to 2.4 min (24 atoms, 100 k-points, cell with vacuum) on 16 vCPUs, summing to 8.2 min.", "r²SCAN single point (6 atoms, 1,600 k-points): 2.4 min on 4 vCPUs (Intel Xeon).", "Together these used 5.1 vCPU-hours.", "These runs were for 5 cuts of its faces together."]}}